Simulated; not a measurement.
{"property": "adsorption energy", "adsorbate": "Si(OEt)4", "adsorbate_name": "tetraethoxysilane", "adsorbate_formula": "C8H20O4Si", "surface": "bare bixbyite In₂O₃(111)", "series": ["Adsorption of the compounds SiX4 on bare bixbyite In₂O₃(111), changing the ligands", "Adsorption of Si(OEt)4 on bare oxides, changing the oxide", "Adsorption of Si(OEt)4 on bixbyite In₂O₃(111), changing how the surface is ended"], "definition": "The energy of the slab with one adsorbate, less those of the relaxed clean slab and the free adsorbate, so that a negative one means binding. It has no zero-point, thermal or spin–orbit term.", "method": "Plane-wave PAW DFT, with a dipole correction and Gaussian smearing of 0.01 eV, extrapolated to none. r²SCAN+rVV10 relaxed the slabs at a cutoff of 570 eV with the Γ point. rev-vdW-DF2, RPBE-D3, HSE06-D3 and ωB97M-V are self-consistent single points on those structures, at 510 eV (570 for ωB97M-V). D3 is the dftd3 library's, with zero damping for RPBE and Becke–Johnson damping for HSE06. The free adsorbate is in a box, at Γ, relaxed from a conformer that the learned potential OrbMol chose. The DFT code's cutoffs are the middle of a smooth edge, and its single points have its search for lower electronic states. The slab's runs have no spin, and that with the adsorbate was tested for a magnetic state.", "slab": "The slab was cut from the bulk crystal, with 3 trilayers, of which the lowest is held. Its back is bare and relaxed. Its cell has 72 O and 48 In, and one adsorbate on one side, which is 0.56 per nm².", "search": "The learned potential PET-MAD with D3 and another learned potential proposed poses from 240 starts and 48 further moves. DFT took a few steps in 10 trials, and went on to relax 4. The search was for the whole molecule, and didn't look for its reactions, whose products may lie much lower. Starts were put in contact, so a barrier may lie between the gas and a structure here.", "known_errors": "Against 25 measured energies of small molecules on bare MgO, TiO₂ and ZnO, r²SCAN+rVV10 passed our check. It missed them by 0.12 eV on average (20% of their mean), always binding too strongly, and changes between like cases by 0.08 eV (23%). The other methods' errors in the energies were 9% in rev-vdW-DF2, 17% in RPBE-D3, 24% in HSE06-D3 and 19% in ωB97M-V. None of those adsorbates had Si, so this case counts as unchecked. In 76 adsorptions of molecules on silicon and, less often, its oxide and nitride, mostly weak ones, the mean differences from our values corrected to CCSD(T) were 8% (0.05 eV) for r²SCAN+rVV10, 10% for rev-vdW-DF2, 12% for ωB97M-V, 15% for RPBE-D3 and 17% for HSE06-D3. In 70 random cases, two searches that were at least as thorough as this one differed by over 0.05 eV in five (by up to 1.2 eV, or about 50%), and in a sixth only one of them found a minimum with the molecule whole. So a lower structure is missed in a few per cent or more. In 25 cases, 1.3 to 2 times the area moved the energy by 0.02 eV on average (1%), and 0.19 at most. In 27 cases on nine crystalline faces, a slab half as thick again moved it by 0.01 eV on average (1%) and 0.08 at most, but on rutile TiO₂(110) the thickness moved it by up to 0.3 eV (12%).", "adsorption_energy_eV": {"r²SCAN+rVV10": -2.36, "rev-vdW-DF2": -1.75, "RPBE-D3": -1.42, "HSE06-D3": -2.39, "ωB97M-V": -2.42}, "agreement": "The 5 functionals agree on the sign. They span 1.00 eV, or 42% of r²SCAN+rVV10's value.", "log10_of_the_desorption_rate_per_s": {"about": "Only an estimate, which takes the binding energy for the barrier. Its prefactor of 1e16 per second is assumed, and could be off by two or three powers of ten. Each 0.1 eV of error in the energy is about another, and r²SCAN+rVV10 mostly binds too strongly, so the true rate is probably higher, and may lie outside the range. A reaction may come first.", "150 °C": {"r²SCAN+rVV10": -12, "range_over_the_functionals": [-13, -1]}, "300 °C": {"r²SCAN+rVV10": -5, "range_over_the_functionals": [-5, 4]}}, "in_r²SCAN+rVV10": {"geometry": {"about": "A bond here is a distance within 0.4 Å of the sum of two covalent radii, or 0.3 Å with H.", "binding": "Its Si is bonded to 1 O of the surface; 3 of its O are each bonded to 1 In of the surface.", "bonds_to_the_surface": {"adsorbate Si (which had bonds to 4 O) to surface O (which had bonds to 3 In)": {"ang": [1.77], "bond_index_ICOBI": [0.58]}, "adsorbate O (which had bonds to 1 C and 1 Si) to surface In (which had bonds to 5 O)": {"ang": [2.22, 2.24, 2.27], "bond_index_ICOBI": [0.32, 0.29, 0.28]}}, "height_of_its_lowest_O_over_the_outermost_O_ang": 1.15, "its_most_changed_bonds_free_and_adsorbed_ang": {"Si–O": [[1.625, 1.758], [1.625, 1.726], [1.625, 1.686], [1.625, 1.676]], "C–O": [[1.427, 1.442], [1.427, 1.417], [1.427, 1.434], [1.427, 1.431]]}, "largest_move_in_the_slab_but_for_H_ang": {"In": 0.16}, "shortest_distance_to_its_periodic_images_ang": 5.71}, "parts_of_the_energy_eV": {"straining_the_slab": 0.4, "straining_the_adsorbate": 2.67, "between_its_periodic_images_without_the_slab": 0.0, "joining_the_two_in_those_shapes": -5.43}, "rVV10's_term_within_the_whole_eV": -0.81, "bader_charges_e": {"net_on_the_adsorbate's_atoms": 0.13, "at_its_closest_bonds_before_and_after": {"adsorbate Si (which had bonds to 4 O)": [3.32, 3.32], "surface O (which had bonds to 3 In)": [-1.26, -1.45], "adsorbate O (which had bonds to 1 C and 1 Si)": [-1.42, -1.37], "surface In (which had bonds to 5 O)": [1.9, 1.97]}}, "dipole_of_the_free_adsorbate_debye": 0.01, "shift_of_the_vacuum_level_on_adsorption_eV": -0.66, "other_relaxed_structures": [{"binding": "2 of its O are each bonded to 1 In of the surface.", "closest_bonds": ["adsorbate O (which had bonds to 1 C and 1 Si) to surface In (which had bonds to 5 O), 2.46 Å", "adsorbate O (which had bonds to 1 C and 1 Si) to surface In (which had bonds to 5 O), 2.47 Å"], "energy_from_the_same_zero_eV": -2.15}], "structure": {"about": "In Å, from the slab's nearest atom, with z along the outward normal.", "cell_ang": [[14.324, 0.0, 0.0], [-7.162, 12.405, 0.0], [0.0, 0.0, 32.0]], "adsorbate": ["Si 0.13 -0.09 1.77", "C 0.84 -4.02 2.40", "C 1.34 -2.59 2.31", "O 0.48 -1.80 1.50", "H 0.76 -4.46 1.40", "H -0.15 -4.05 2.86", "H 1.52 -4.62 3.00", "H 2.35 -2.57 1.87", "H 1.41 -2.14 3.30", "C 1.96 2.48 3.32", "C 2.46 1.16 2.78", "O 1.61 0.70 1.71", "H 2.65 2.85 4.08", "H 1.89 3.21 2.52", "H 0.98 2.36 3.78", "H 3.45 1.25 2.34", "H 2.48 0.39 3.55", "C -3.31 1.81 2.65", "C -1.80 1.78 2.76", "O -1.26 0.93 1.74", "H -3.62 2.25 1.70", "H -3.73 0.80 2.71", "H -3.73 2.42 3.45", "H -1.38 2.78 2.61", "H -1.48 1.41 3.74", "C -0.82 -0.84 5.58", "C -0.93 -1.04 4.08", "O 0.08 -0.28 3.44", "H -0.96 0.21 5.84", "H -1.58 -1.43 6.10", "H 0.16 -1.16 5.94", "H -0.82 -2.11 3.83", "H -1.92 -0.75 3.72"], "nearest_atoms_of_the_slab": ["O 0.00 0.00 0.00", "In 0.18 -2.14 -0.68", "In 2.14 0.80 -0.46", "In -1.84 1.16 -0.44", "O 0.58 -4.29 -1.05", "O 4.07 0.15 0.00", "O 2.07 2.92 -0.16", "O -1.40 3.26 -0.15", "O -3.71 2.14 -1.22", "O -1.69 -2.95 -0.20", "O -3.31 -0.30 -0.07", "In 2.33 -5.41 -1.00", "In 4.15 -1.90 -0.63", "In -3.23 4.18 -0.76", "O 2.13 -1.36 -1.22", "In -5.14 0.60 -0.64", "In -1.58 -4.85 -1.01", "In 0.43 4.25 -0.54", "O 5.46 2.89 -0.16", "O 5.62 -3.04 0.36", "O 3.71 -3.81 -1.51", "In 3.80 4.00 -0.78"]}}, "orbital_levels_from_the_vacuum_eV": {"about": "A thin slab's edges differ from a thick crystal's, and may be those of either face. An empty level within 1.2 eV of the vacuum is left out.", "r²SCAN+rVV10": {"clean_slab_over_the_whole_zone": {"highest_filled": -6.5, "lowest_empty": -5.09}, "free_adsorbate": {"highest_filled": -6.66}, "with_the_adsorbate_on_the_mesh": {"highest_filled": -5.85, "lowest_empty": -4.36, "shares_of_those_on_the_adsorbate": [0.0, 0.02]}}, "HSE06": {"clean_slab_over_the_whole_zone": {"highest_filled": -7.18, "lowest_empty": -4.79}, "free_adsorbate": {"highest_filled": -7.52}, "with_the_adsorbate_on_the_mesh": {"highest_filled": -6.57, "lowest_empty": -4.1, "shares_of_those_on_the_adsorbate": [0.0, 0.02]}}}, "runs_below": "They are those on the slab with its adsorbate, and any that ran out of memory. The references' had like inputs, and are left out with their warnings. The first steps were stopped after six on purpose, which the DFT code can call a failure.", "run_times": ["run in the DFT code that needed more memory, 2 runs: 47 to 366 s each on 8 vCPUs (AMD EPYC).", "relaxations with a learned potential, and not DFT (153 atoms): 63 s on one shared H100.", "search for poses with the learned potential PET-MAD-S 1.6.0 and D3 (153 atoms): 1,491 s on 16 vCPUs (Intel Xeon).", "r²SCAN+rVV10 first steps from several poses in the DFT code, 3 runs (153 atoms): 302 to 978 s each on 8 vCPUs (AMD EPYC, Intel Xeon).", "r²SCAN+rVV10 relaxation, 4 runs (153 atoms): 250 to 471 s each on 8 vCPUs (AMD EPYC).", "r²SCAN+rVV10 single point, 3 runs (153 atoms): 120 to 356 s each on 16 vCPUs (AMD EPYC, Intel Xeon).", "rev-vdW-DF2 and RPBE single points (153 atoms): 197 s on 8 vCPUs (Intel Xeon).", "HSE06 single point (153 atoms): 872 s on 8 vCPUs (AMD EPYC).", "ωB97M-V single point (153 atoms): 1,317 s on 16 vCPUs (AMD EPYC)."]}